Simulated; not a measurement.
{"formula": "NdAl3(BO3)4", "space_group": "R32", "property": "lattice thermal conductivity", "of": {"temperature_K": 300}, "method": {"name": "the phonons' Boltzmann equation with three-phonon, four-phonon and isotope scattering, and wave-like tunnelling between branches, on forces from r²SCAN", "program": "Our DFT code, phono3py 4.13 and FourPhonon 1.3, with our own scripts for the force constants", "known_error": "In our test of r²SCAN near 300 K on 44 crystals that are bonded in three dimensions, it lay typically 13% above single crystals' measured values and 50% above polycrystals', and one in ten was off by a factor of 2."}, "notes": ["The conductivity is a mean over directions, for the perfect lattice as it is at 0 K, whether or not that survives to this temperature.", "The force constants were fitted to the forces in 70 randomly displaced supercells, with Born charges found by perturbation theory in our DFT code with r²SCAN.", "The strongest bonds set the cubic forces' share, which says little of a loosely held atom.", "The carriers' medians are weighted by the heat that each mode carries, and that of the free path needn't be the product of the other two. These medians follow whichever modes still carry the heat, so more scattering can raise them.", "Branches are counted from the lowest at each wavevector.", "The phonons' mesh has 375 wavevectors, and a listed mode's share of the heat is that of all its equivalent wavevectors together. The modes nearest Γ also stand for the longer waves that the mesh misses, so their shares, and those of the lowest frequencies, depend on the mesh.", "Tunnelling between branches is in the conductivity, and is left out of the shares of the heat and of the medians.", "The crystal is taken as perfectly ordered, and any mixing of its elements on one kind of site, as in a solid solution, would usually lower the conductivity, and greatly if their masses differ widely.", "The 4f levels of Nd, which scatter phonons and hold heat in a real crystal, are left out.", "An element's sites are numbered in the order in which the structure lists them.", "Wavevectors q are in the reciprocal axes of the conventional cell.", "Our tests of these vibrations against measurement had no crystal with a partly filled 4f shell in the core.", "The remaining notes are on the crystal's structure and ground state.", "Nd is calculated as trivalent, with its 4f electrons held in the core, so their moment and levels are left out. Its PAW file is pslibrary's, regenerated with an added f projector that was set by agreement with VASP.", "The gap in r²SCAN is usually too narrow, but the 4f levels that are left out, above all Pr's and Tb's, can really lie inside a wide gap, and make the real one narrower still."], "structure": {"cell": {"a": 9.34, "c": 7.308}, "sites": [["Nd", "3a", 0, 0, 0], ["Al", "9d", 0.4437, 0, 0], ["B", "3b", 0, 0, 0.5], ["B", "9e", 0.5588, 0, 0.5], ["O", "9e", 0.1487, 0, 0.5], ["O", "9e", 0.4101, 0, 0.5], ["O", "18f", 0.0339, 0.8133, 0.1927]], "relaxed_in": "r²SCAN", "starting_structure": "a calculated one from the Materials Project"}, "values": {"conductivity_W_per_m_K": 10, "conductivity_by_axis_W_per_m_K": {"a": 10, "b": 10, "c": 9.5}, "isotopically_pure_conductivity_W_per_m_K": 10, "conductivity_in_100_nm_grains_W_per_m_K": 7.5, "conductivity_by_axis_within_one_100_nm_grain_W_per_m_K": {"a": 7.8, "b": 7.8, "c": 7.0}, "frequency_below_which_heat_is_carried_in_100_nm_grains_cm-1": {"50%": 132, "90%": 301}, "percent_of_heat_by_the_lowest_three_branches_in_100_nm_grains": 41, "lattice_thermal_diffusivity_mm2_per_s": 3.8, "isochoric_heat_capacity_MJ_per_m3_K": 2.65, "heat_carriers": {"median_free_path_nm": 24, "median_speed_km_per_s": 3.4, "median_lifetime_ps": 6.4, "percent_of_heat_capacity_that_carries_half_the_heat": 2.8}, "frequency_below_which_heat_is_carried_cm-1": {"50%": 105, "90%": 267}, "percent_of_heat_by_frequency_cm-1": {"0 to 50": 13, "50 to 100": 35, "100 to 150": 19, "150 to 200": 16, "200 to 250": 6, "250 to 300": 4, "300 to 350": 2, "350 to 400": 1, "over 400": 4}, "percent_of_heat_by_branch": {"1": 20, "2": 19, "3": 10, "4": 16, "5": 9, "6": 8, "7 to 60": 18}, "modes_that_carry_the_most_heat": [{"branch": 1, "at": "q = (1/5, 0, 0)", "equivalent_wavevectors": 6, "frequency_cm-1": 34, "speed_km_per_s": 4.1, "lifetime_ps": 41, "percent_of_heat": 4.2}, {"branch": 2, "at": "q = (1/5, 0, 0)", "equivalent_wavevectors": 6, "frequency_cm-1": 42, "speed_km_per_s": 4.8, "lifetime_ps": 28, "percent_of_heat": 4.1}, {"branch": 4, "at": "q = (1/5, 0, 0)", "equivalent_wavevectors": 6, "frequency_cm-1": 72, "speed_km_per_s": 6.3, "lifetime_ps": 16, "percent_of_heat": 3.9}, {"branch": 2, "at": "q = (1/5, 0, 1/5)", "equivalent_wavevectors": 6, "frequency_cm-1": 55, "speed_km_per_s": 3.8, "lifetime_ps": 29, "percent_of_heat": 2.5}, {"branch": 3, "at": "q = (0, 0, 1/5)", "equivalent_wavevectors": 2, "frequency_cm-1": 66, "speed_km_per_s": 5.5, "lifetime_ps": 23, "percent_of_heat": 1.9}, {"branch": 4, "at": "q = (1/5, 0, 1/5)", "equivalent_wavevectors": 6, "frequency_cm-1": 96, "speed_km_per_s": 5.3, "lifetime_ps": 9.6, "percent_of_heat": 1.6}, {"branch": 3, "at": "q = (0, 1/5, 1/5)", "equivalent_wavevectors": 6, "frequency_cm-1": 88, "speed_km_per_s": 5.2, "lifetime_ps": 9.3, "percent_of_heat": 1.5}, {"branch": 6, "at": "q = (1/5, 1/5, 1/5)", "equivalent_wavevectors": 12, "frequency_cm-1": 186, "speed_km_per_s": 6.8, "lifetime_ps": 3.8, "percent_of_heat": 1.4}], "heat_capacity_weighted_anharmonic_linewidth_percent_of_frequency": 1.0, "cubic_forces_at_classical_thermal_displacements_percent_of_harmonic": 11, "four_phonon_percent_of_heat_carrying_phonons_scattering": 7, "tunnelling_percent_of_conductivity": 6}, "ground_state": {"method": "r²SCAN", "program": "our DFT code", "energy_above_hull_meV_per_atom": 0, "magnetic_order_without_4f_moments": "none"}, "notes_on_the_results": {"notes": ["The conductivity would be 8% higher without four-phonon scattering, and unchanged in the relaxation-time approximation.", "Our own correction for the longest sound waves, which phono3py's mesh samples poorly, gives 10% of the conductivity.", "The grains' walls are taken to scatter every phonon. The conductivity in grains includes 0.58 W/(m K) of tunnelling, which was calculated again with the walls' scattering added to the modes' widths. The values by axis within one grain include tunnelling.", "Tunnelling isn't calculated again for the mean values without four-phonon scattering and with one isotope of each element, but is held at 0.57 W/(m K).", "By the fitted force constants, the lowest optical mode at Γ is 51 cm⁻¹, with 46% of its kinetic energy on Nd and 43% on O (20% on O3 and 17% on O2); and the lowest mode of the waves that double the cell, at q = (1/2, 0, 1/2), is 62 cm⁻¹, with 75% of its kinetic energy on Nd and 18% on O (14% on O3). A mode can be low because its atoms are heavy, so these shares needn't show which atom is held most loosely.", "A separate calculation of its harmonic spectrum, by frozen waves, found no imaginary mode at its own wavevectors."]}, "run_times": {"this_property": ["Drawing of randomly displaced supercells: 2 s on 4 vCPUs (AMD EPYC).", "Our DFT code, r²SCAN single point, 50 runs: from 6 s (100 atoms, 4 k-points) to 15 s (100 atoms, 9 k-points) on 16 vCPUs (AMD EPYC), summing to 7.8 min.", "Our DFT code, r²SCAN single point, 24 runs: from 13 s (60 atoms, 4 k-points) to 20 s (80 atoms, 4 k-points) on 4 vCPUs (AMD EPYC), summing to 7.0 min.", "Our DFT code, r²SCAN DFPT permittivity and Born charges with their ground state (20 atoms, 4×4×4 k-mesh): 55 s on 16 vCPUs (AMD EPYC).", "phono3py and FourPhonon, phonon Boltzmann transport with three-phonon scattering and randomly sampled four-phonon processes, after a fit of force constants to given forces (20 atoms, 375 three-phonon q-points): 4.7 min on 16 vCPUs (AMD EPYC).", "Together these used 4.1 vCPU-hours."]}}